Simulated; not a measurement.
{"formula": "Ag3HfF7", "space_group": "Cm", "property": "point defect", "of": {"defect": "interstitial F"}, "method": {"name": "r²SCAN supercell at one k-point, searched from several starting structures in PBEsol, corrected for its size, and set against HSE06's band edges", "program": "VASP 6.6.1, with our DFT code for the band edges and the permittivity, and pydefect 0.10.1 for the correction"}, "notes": ["Charges from +3 to −1 were calculated, in a supercell of 55 atoms whose images lie 9.6 Å apart. There, at one mean-value k-point, away from Γ, VASP relaxed 17 defect structures with PBEsol, and then, with r²SCAN, the best at each charge that the defect held. A relaxation stops, often at its first step in the second functional, once it is predicted to gain under 4 meV more in the first or 8 meV in the second, and that gain is counted. One that runs out of steps may have up to 50 meV left. The size correction (after Kumagai and Oba) uses a static permittivity of 7 to 35 by axis.", "The band edges are HSE06's, by our DFT code, 3.5 eV apart. Aligned by the mean electrostatic potential, HSE06's valence-band top lies 1.05 eV below r²SCAN's, and its conduction-band bottom 0.47 eV above r²SCAN's, whose gap is 1.97 eV with the supercell's settings. These values leave out spin–orbit coupling, which narrows the ground state's gap by 0.09 eV. Unless it is said below, a deep level stays put while those edges move, so its depth changes by that edge's shift.", "Only its likeliest places were calculated, so a lower one may have been missed. Only the nearest neighbours are listed, so longer bonds may be left out.", "The remaining notes are on the crystal's structure and ground state.", "r²SCAN puts Cu's and Ag's filled d levels too high, so such a compound's gap is typically 1 to 2 eV too narrow, and can close."], "caution": "Some of these results are doubtful; see the notes after them.", "values": {"stable_charges": null, "transition_levels": null, "formation_energy_with_fermi_level_at_valence_band_top_eV": null, "formation_energy_with_fermi_level_in_mid_gap_eV": null}, "structure": {"cell": {"a": 7.723, "b": 7.587, "c": 6.26, "beta": 119.99}, "sites": [["Ag", "2a", 0, 0, 0], ["Ag", "4b", 0.0086, 0.2142, 0.6043], ["Hf", "2a", 0.5547, 0, 0.1056], ["F", "2a", 0.3402, 0, 0.2049], ["F", "2a", 0.6288, 0, 0.8291], ["F", "2a", 0.8664, 0, 0.2779], ["F", "4b", 0.1432, 0.2883, 0.3343], ["F", "4b", 0.364, 0.1878, 0.8619]], "relaxed_in": "r²SCAN", "starting_structure": "a calculated one from the Alexandria database"}, "ground_state": {"method": "r²SCAN", "program": "our DFT code", "energy_above_hull_meV_per_atom": 14, "magnetic_order": "none"}, "notes_on_the_results": {"notes": ["The defect's levels aren't settled, since at a charge of +3 the whole cell rearranged. Started from the same rearrangement, the perfect supercell gains nothing that matters in PBEsol, so the rearrangement is the defect's own, and reaches too far for this cell.", "The study goes on without counting those runs of the defect, so none of the numbers below is settled. That leaves no calculated state at a charge of +3, though one there may be stable. It may lie far lower, so any formation energy below may be far too high, and any charge beyond those that were calculated is a guess. As the Fermi level rises through the gap, the defect's charge goes from 0 to −1. (0/−1) lies 2.18 eV above the valence-band top and 1.31 eV below the conduction-band bottom: its hole traps itself on a single Ag (one with 5 F neighbours). That comes from the closed shell's own orbital, counted from the band edge, which avoids the self-interaction that spreads such a carrier. This level moves with that edge, so HSE06's shift is no part of its depth. A missing state could only deepen the acceptor level.", "At a charge of −1, it has 1 Hf at 2.17 Å, 3 Ag at 2.36 to 2.45 Å and 3 F at 2.45 to 2.48 Å, and 2 F atoms have moved 0.8 Å away from it. At a charge of 0 the defect has the trapped hole. 80% of its orbital is on one Ag. The Ag's 5 bonds to F, of 2.38 to 2.49 Å, shorten by between 0.02 and 0.29 Å.", "Formation energy, not settled: −0.27 eV with the Fermi level in mid-gap (−0.27 eV at the valence-band top and −1.59 eV at the conduction-band bottom), under the conditions of growth that favour the defect most, with a chemical potential, counted from the element at 0 K, of −1.73 eV for F, in equilibrium with solid AgF from our own calculations and solid Ag₃F₄ (structure by analogy). Under the conditions that favour it least, it costs 0.28 eV more. Where the energy is below zero, the defect would form until it had moved the Fermi level. These energies put the crystal 14 meV per atom above its competing phases of other formulas, which is within the functional's error, so it is taken as level with them, which narrows the chemical potentials' range or fixes them.", "At a charge of 0 the defect can capture an electron from the conduction-band bottom, which frees 1.31 eV. Its luminescence isn't settled, since its levels aren't, so these numbers are only for information. The atoms then move, by 9.6 amu^½ Å in mass-weighted distance, and give 1.17 eV to phonons, so the emission peaks at 0.14 eV. Of that relaxation, 0.46 eV is the correction for the cell's size, mostly for the ions' polarisation beyond it. The motion and its forces are only those within the cell. By the forces that set off that motion, the phonons' mean energy is 47 meV, and so the Huang–Rhys factor is 25. That makes the band 0.55 eV wide at half its height in the cold, and 0.65 eV at 300 K. The two states' parabolas cross 0.00 eV up, which is the classical barrier to capture without light. Any error in HSE06's gap passes into these energies.", "At a charge of +3 and +1 at least one starting structure didn't settle, or rearranged the whole cell, and is left out.", "These further numbers aren't settled. A state at a charge of +1 isn't counted, since this method can't put a further, loosely held hole on the same footing as the trapped first one. If it is counted, then by r²SCAN's own states, at +2, +1, 0 and −1, without the trapped one, (+1/0) lies 0.84 eV above the valence-band top."], "on_the_method": {"known_error": "This sort of defect wasn't checked systematically, but donors' levels deeper than 0.1 eV were 0.4 eV from measured ones on average, and anion vacancies' 0.6 eV; formation energies were 0.5 eV off for Schottky and Frenkel pairs, nearly all in halides, and a like calculation of neutral oxygen vacancies was 0.8 eV off."}}, "run_times": {"this_property": ["Our DFT code, r²SCAN single point (11 atoms, 60 k-points): 12 s on 4 vCPUs (AMD EPYC).", "Our DFT code, HSE06 single point with band energies (11 atoms, 60 k-points, bands at 3 k-points): 76 s on 16 vCPUs (AMD EPYC).", "Our DFT code, r²SCAN single point with band energies (11 atoms, 128 k-points, bands at 4 k-points): 19 s on 4 vCPUs (AMD EPYC).", "Our DFT code, r²SCAN DFPT Γ-point phonons, permittivity and Born charges with their ground state (11 atoms, 100 k-points, further k-points of its own for the field's response): 63 s on 16 vCPUs (AMD EPYC).", "pydefect, finite-size charge corrections, 32 runs: 2 to 3 s each on 4 vCPUs, summing to 77 s.", "Its runs, timed or not, include those on the perfect crystal, and any on an element, but not those behind its hull of competing phases."]}}